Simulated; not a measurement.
{"material": "amorphous Ti₀.₉B₀.₁O₁.₉₅ on GaN", "family": "amorphous insulators on GaN and silicon carbide", "design": {"channel": "GaN", "host": "Ti", "guest": "B", "share": 0.1, "nitrogen": 0}, "what": "one periodic stack of amorphous Ti₀.₉B₀.₁O₁.₉₅ and GaN(0001), with two interfaces", "formula": "Ga120Ti34B4H18N120O83", "method": "Quenched from the melt with the learned potential PET-MAD, and partly relaxed in r²SCAN with the channel's inner planes held. The barriers use this stack's line-up, HSE06 edges for the channel, and dielectric-dependent PBE0 edges for the vibrating glass. The channel is two mirrored halves, whose backs are capped with hydrogen and face each other across a gap.", "check_against_measurements": {"summary": "Barriers for holes were compared with 18 photoemission values from three groups, mostly of simple oxides on GaN. A change of insulator within one group's values was 0.63 eV off, against 1.03 eV for predicting no change, but among the metal oxides alone it was hardly better than predicting no change. Barriers for electrons failed the same check (1.6 eV off, no better than no change), and oxynitrides, the interface's own dipole and the other properties are unchecked.", "properties": {"barrier for holes": {"bar": "missed, with an error in a change of 0.63 eV, where 0.5 was allowed and predicting no change gives 1.03", "least_change_taken_as_resolved": "0.65 eV"}}, "failed": {"barrier for electrons": "an error in a change of 1.63 eV, against a bar of 0.50 and 1.60 for predicting no change"}}, "known_limit": "Against 12 measured cases on GaN and SiC, ten of this method's conduction edges were within about 0.8 eV, as often high as low. MgO's was about 3 eV too low, and that of an oxide of Al and Ti 1.5 eV too high. So a change in the barrier for electrons between insulators was no better than predicting none.", "caveats": ["By our own rule, a cell is partly crystallised if its cations' strongest Bragg peak is over half a perfect crystal's. Glassy ones have 0.15 to 0.4 of it, and some lie between.", "The hybrid's gaps of these glasses can miss those of real films by about 2 eV either way. Silica's is 9.9 eV against a measured 8.9 (Afanas'ev and Stesmans, 2000), and MgO's barriers on GaN are 2.3 eV for holes and 0.1 for electrons, against a measured 1.2 and 2.8 (Supardan and colleagues, 2019)."], "against_photoemission": "This very pair wasn't compared. In the check's TiO₂ on GaN, the insulator's conduction edge over the channel's valence edge is 0.53 eV above one group's measured value, and the barrier for holes is 0.34 eV above one group's measured value. This design may miss by another amount.", "quench_ps": 13.8, "partly_crystallised": false, "strongest_bragg_peak_of_the_cations": 0.323, "barriers_ev": {"electrons": 0.355, "holes": 1.158}, "r2scan_gap_at_one_k_point_ev": 2.147, "largest_force_left_ev_angstrom": 0.077, "structure_from_learned_potential": {"lattice_angstrom": [[9.567, 5.524, 0.0], [-9.567, 5.524, 0.0], [0.0, 0.0, 45.54]], "sites_fractional": [["Ga", 0.001, 0.5039, 0.6167], ["Ga", 0.1633, 0.8303, 0.6149], ["Ga", 1.0, 0.9992, 0.615], ["Ga", 0.1666, 0.3273, 0.6159], ["Ga", 0.3335, 0.6632, 0.615], ["Ga", 0.329, 0.1593, 0.6156], ["Ga", 0.4941, 0.4999, 0.617], ["Ga", 0.6649, 0.8309, 0.6142], ["Ga", 0.4963, 0.9975, 0.6148], ["Ga", 0.6696, 0.332, 0.6171], ["Ga", 0.8285, 0.6649, 0.6154], ["Ga", 0.8253, 0.1587, 0.6192], ["N", 0.1677, 0.6656, 0.6015], ["N", 0.3289, 0.9946, 0.6007], ["N", 0.1655, 0.1623, 0.6005], ["N", 0.3276, 0.494, 0.6007], ["N", 0.4986, 0.8324, 0.6014], ["N", 0.4996, 0.3316, 0.6044], ["N", 0.6618, 0.6625, 0.6014], ["N", 0.8339, 0.0009, 0.602], ["N", 0.6656, 0.1652, 0.6022], ["N", 0.8325, 0.4996, 0.6018], ["N", 0.9959, 0.8308, 0.6014], ["N", 0.9958, 0.3302, 0.6053], ["Ga", 0.1669, 0.6664, 0.559], ["Ga", 0.3326, 0.9992, 0.5586], ["Ga", 0.1667, 0.1661, 0.5586], ["Ga", 0.3327, 0.499, 0.5588], ["Ga", 0.4995, 0.8332, 0.5588], ["Ga", 0.5003, 0.3334, 0.5602], ["Ga", 0.6659, 0.6657, 0.559], ["Ga", 0.8339, 0.001, 0.5593], ["Ga", 0.6672, 0.1668, 0.5595], ["Ga", 0.8333, 0.5, 0.5593], ["Ga", 0.9994, 0.8331, 0.5589], ["Ga", 0.9992, 0.3327, 0.5606], ["N", 0.0, 0.5, 0.545], ["N", 0.1667, 0.8333, 0.545], ["N", 0.0, 0.0, 0.545], ["N", 0.1667, 0.3333, 0.545], ["N", 0.3333, 0.6667, 0.545], ["N", 0.3333, 0.1667, 0.545], ["N", 0.5, 0.5, 0.545], ["N", 0.6667, 0.8333, 0.545], ["N", 0.5, 0.0, 0.545], ["N", 0.6667, 0.3333, 0.545], ["N", 0.8333, 0.6667, 0.545], ["N", 0.8333, 0.1667, 0.545], ["Ga", 0.0, 0.5, 0.502], ["Ga", 0.1667, 0.8333, 0.502], ["Ga", 0.0, 0.0, 0.502], ["Ga", 0.1667, 0.3333, 0.502], ["Ga", 0.3333, 0.6667, 0.502], ["Ga", 0.3333, 0.1667, 0.502], ["Ga", 0.5, 0.5, 0.502], ["Ga", 0.6667, 0.8333, 0.502], ["Ga", 0.5, 0.0, 0.502], ["Ga", 0.6667, 0.3333, 0.502], ["Ga", 0.8333, 0.6667, 0.502], ["Ga", 0.8333, 0.1667, 0.502], ["N", 0.1667, 0.6667, 0.488], ["N", 0.3333, 1.0, 0.488], ["N", 0.1667, 0.1667, 0.488], ["N", 0.3333, 0.5, 0.488], ["N", 0.5, 0.8333, 0.488], ["N", 0.5, 0.3333, 0.488], ["N", 0.6667, 0.6667, 0.488], ["N", 0.8333, 1.0, 0.488], ["N", 0.6667, 0.1667, 0.488], ["N", 0.8333, 0.5, 0.488], ["N", 0.0, 0.8333, 0.488], ["N", 1.0, 0.3333, 0.488], ["Ga", 0.1667, 0.6667, 0.445], ["Ga", 0.3333, 1.0, 0.445], ["Ga", 0.1667, 0.1667, 0.445], ["Ga", 0.3333, 0.5, 0.445], ["Ga", 0.5, 0.8333, 0.445], ["Ga", 0.5, 0.3333, 0.445], ["Ga", 0.6667, 0.6667, 0.445], ["Ga", 0.8333, 1.0, 0.445], ["Ga", 0.6667, 0.1667, 0.445], ["Ga", 0.8333, 0.5, 0.445], ["Ga", 0.0, 0.8333, 0.445], ["Ga", 1.0, 0.3333, 0.445], ["N", 0.0, 0.5, 0.431], ["N", 0.1667, 0.8333, 0.431], ["N", 0.0, 0.0, 0.431], ["N", 0.1667, 0.3333, 0.431], ["N", 0.3333, 0.6667, 0.431], ["N", 0.3333, 0.1667, 0.431], ["N", 0.5, 0.5, 0.431], ["N", 0.6667, 0.8333, 0.431], ["N", 0.5, 0.0, 0.431], ["N", 0.6667, 0.3333, 0.431], ["N", 0.8333, 0.6667, 0.431], ["N", 0.8333, 0.1667, 0.431], ["Ga", 0.0, 0.5, 0.388], ["Ga", 0.1667, 0.8333, 0.388], ["Ga", 0.0, 0.0, 0.388], ["Ga", 0.1667, 0.3333, 0.388], ["Ga", 0.3333, 0.6667, 0.388], ["Ga", 0.3333, 0.1667, 0.388], ["Ga", 0.5, 0.5, 0.388], ["Ga", 0.6667, 0.8333, 0.388], ["Ga", 0.5, 0.0, 0.388], ["Ga", 0.6667, 0.3333, 0.388], ["Ga", 0.8333, 0.6667, 0.388], ["Ga", 0.8333, 0.1667, 0.388], ["N", 0.1667, 0.6667, 0.3739], ["N", 0.3333, 1.0, 0.3739], ["N", 0.1667, 0.1667, 0.3739], ["N", 0.3333, 0.5, 0.3739], ["N", 0.5, 0.8333, 0.3739], ["N", 0.5, 0.3333, 0.3739], ["N", 0.6667, 0.6667, 0.3739], ["N", 0.8333, 1.0, 0.3739], ["N", 0.6667, 0.1667, 0.3739], ["N", 0.8333, 0.5, 0.3739], ["N", 0.0, 0.8333, 0.3739], ["N", 1.0, 0.3333, 0.3739], ["H", 0.3333, 1.0, 0.3515], ["H", 0.1667, 0.1667, 0.3515], ["H", 0.3333, 0.5, 0.3515], ["H", 0.5, 0.8333, 0.3515], ["H", 0.6667, 0.6667, 0.3515], ["H", 0.6667, 0.1667, 0.3515], ["H", 0.8333, 0.5, 0.3515], ["H", 0.0, 0.8333, 0.3515], ["H", 1.0, 0.3333, 0.3515], ["Ga", 0.9982, 0.5034, 0.0007], ["Ga", 0.1658, 0.8352, 0.9994], ["Ga", 0.9995, 0.0063, 0.9992], ["Ga", 0.1664, 0.3354, 0.0013], ["Ga", 0.3274, 0.6673, 0.0002], ["Ga", 0.3302, 0.1652, 0.0007], ["Ga", 0.4983, 0.5042, 0.0012], ["Ga", 0.6687, 0.8346, 0.9993], ["Ga", 0.4975, 0.0041, 0.0004], ["Ga", 0.6651, 0.335, 0.0037], ["Ga", 0.8295, 0.6664, 0.0006], ["Ga", 0.8279, 0.1663, 1.0], ["N", 0.1639, 0.6693, 0.0148], ["N", 0.3298, 0.9997, 0.0149], ["N", 0.1658, 0.1687, 0.015], ["N", 0.3313, 0.5035, 0.015], ["N", 0.4994, 0.8349, 0.012], ["N", 0.4951, 0.3348, 0.014], ["N", 0.6653, 0.6683, 0.0151], ["N", 0.8322, 0.0019, 0.0139], ["N", 0.6632, 0.1665, 0.0154], ["N", 0.8336, 0.5037, 0.0158], ["N", 0.9982, 0.8368, 0.0123], ["N", 0.9971, 0.3343, 0.013], ["Ga", 0.1665, 0.6673, 0.0572], ["Ga", 0.3327, 0.9997, 0.0572], ["Ga", 0.1665, 0.1666, 0.0572], ["Ga", 0.3332, 0.5006, 0.0573], ["Ga", 0.5002, 0.8334, 0.0562], ["Ga", 0.4987, 0.3334, 0.0572], ["Ga", 0.6668, 0.6671, 0.0573], ["Ga", 0.8335, 0.0001, 0.0567], ["Ga", 0.6663, 0.166, 0.0576], ["Ga", 0.8342, 0.5012, 0.0578], ["Ga", 0.0001, 0.8341, 0.0562], ["Ga", 0.9995, 0.3334, 0.0566], ["N", 0.0, 0.5, 0.0711], ["N", 0.1667, 0.8333, 0.0711], ["N", 0.0, 0.0, 0.0711], ["N", 0.1667, 0.3333, 0.0711], ["N", 0.3333, 0.6667, 0.0711], ["N", 0.3333, 0.1667, 0.0711], ["N", 0.5, 0.5, 0.0711], ["N", 0.6667, 0.8333, 0.0711], ["N", 0.5, 0.0, 0.0711], ["N", 0.6667, 0.3333, 0.0711], ["N", 0.8333, 0.6667, 0.0711], ["N", 0.8333, 0.1667, 0.0711], ["Ga", 0.0, 0.5, 0.1141], ["Ga", 0.1667, 0.8333, 0.1141], ["Ga", 0.0, 0.0, 0.1141], ["Ga", 0.1667, 0.3333, 0.1141], ["Ga", 0.3333, 0.6667, 0.1141], ["Ga", 0.3333, 0.1667, 0.1141], ["Ga", 0.5, 0.5, 0.1141], ["Ga", 0.6667, 0.8333, 0.1141], ["Ga", 0.5, 0.0, 0.1141], ["Ga", 0.6667, 0.3333, 0.1141], ["Ga", 0.8333, 0.6667, 0.1141], ["Ga", 0.8333, 0.1667, 0.1141], ["N", 0.1667, 0.6667, 0.1281], ["N", 0.3333, 1.0, 0.1281], ["N", 0.1667, 0.1667, 0.1281], ["N", 0.3333, 0.5, 0.1281], ["N", 0.5, 0.8333, 0.1281], ["N", 0.5, 0.3333, 0.1281], ["N", 0.6667, 0.6667, 0.1281], ["N", 0.8333, 1.0, 0.1281], ["N", 0.6667, 0.1667, 0.1281], ["N", 0.8333, 0.5, 0.1281], ["N", 0.0, 0.8333, 0.1281], ["N", 1.0, 0.3333, 0.1281], ["Ga", 0.1667, 0.6667, 0.1711], ["Ga", 0.3333, 1.0, 0.1711], ["Ga", 0.1667, 0.1667, 0.1711], ["Ga", 0.3333, 0.5, 0.1711], ["Ga", 0.5, 0.8333, 0.1711], ["Ga", 0.5, 0.3333, 0.1711], ["Ga", 0.6667, 0.6667, 0.1711], ["Ga", 0.8333, 1.0, 0.1711], ["Ga", 0.6667, 0.1667, 0.1711], ["Ga", 0.8333, 0.5, 0.1711], ["Ga", 0.0, 0.8333, 0.1711], ["Ga", 1.0, 0.3333, 0.1711], ["N", 0.0, 0.5, 0.1851], ["N", 0.1667, 0.8333, 0.1851], ["N", 0.0, 0.0, 0.1851], ["N", 0.1667, 0.3333, 0.1851], ["N", 0.3333, 0.6667, 0.1851], ["N", 0.3333, 0.1667, 0.1851], ["N", 0.5, 0.5, 0.1851], ["N", 0.6667, 0.8333, 0.1851], ["N", 0.5, 0.0, 0.1851], ["N", 0.6667, 0.3333, 0.1851], ["N", 0.8333, 0.6667, 0.1851], ["N", 0.8333, 0.1667, 0.1851], ["Ga", 0.0, 0.5, 0.2281], ["Ga", 0.1667, 0.8333, 0.2281], ["Ga", 0.0, 0.0, 0.2281], ["Ga", 0.1667, 0.3333, 0.2281], ["Ga", 0.3333, 0.6667, 0.2281], ["Ga", 0.3333, 0.1667, 0.2281], ["Ga", 0.5, 0.5, 0.2281], ["Ga", 0.6667, 0.8333, 0.2281], ["Ga", 0.5, 0.0, 0.2281], ["Ga", 0.6667, 0.3333, 0.2281], ["Ga", 0.8333, 0.6667, 0.2281], ["Ga", 0.8333, 0.1667, 0.2281], ["N", 0.1667, 0.6667, 0.2422], ["N", 0.3333, 1.0, 0.2422], ["N", 0.1667, 0.1667, 0.2422], ["N", 0.3333, 0.5, 0.2422], ["N", 0.5, 0.8333, 0.2422], ["N", 0.5, 0.3333, 0.2422], ["N", 0.6667, 0.6667, 0.2422], ["N", 0.8333, 1.0, 0.2422], ["N", 0.6667, 0.1667, 0.2422], ["N", 0.8333, 0.5, 0.2422], ["N", 0.0, 0.8333, 0.2422], ["N", 1.0, 0.3333, 0.2422], ["H", 0.3333, 1.0, 0.2646], ["H", 0.1667, 0.1667, 0.2646], ["H", 0.3333, 0.5, 0.2646], ["H", 0.5, 0.8333, 0.2646], ["H", 0.6667, 0.6667, 0.2646], ["H", 0.6667, 0.1667, 0.2646], ["H", 0.8333, 0.5, 0.2646], ["H", 0.0, 0.8333, 0.2646], ["H", 1.0, 0.3333, 0.2646], ["Ti", 0.4733, 0.8085, 0.8948], ["Ti", 0.7253, 0.9384, 0.6861], ["O", 0.316, 0.8778, 0.7022], ["O", 0.5675, 0.1626, 0.7027], ["O", 0.8076, 0.1039, 0.7768], ["O", 0.5765, 0.9831, 0.9106], ["O", 0.0855, 0.6297, 0.852], ["O", 0.9966, 0.7532, 0.8055], ["O", 0.4732, 0.0233, 0.9609], ["O", 0.983, 0.6789, 0.6942], ["O", 0.7925, 0.7663, 0.9036], ["Ti", 0.3427, 0.5192, 0.9395], ["O", 0.6917, 0.5108, 0.9138], ["Ti", 0.1524, 0.6785, 0.9338], ["O", 0.8256, 0.8583, 0.7015], ["O", 0.4969, 0.5448, 0.9611], ["Ti", 0.8157, 0.4821, 0.9415], ["O", 0.1817, 0.2813, 0.6543], ["O", 0.7856, 0.1239, 0.6597], ["O", 0.7289, 0.6579, 0.8531], ["O", 0.751, 0.1234, 0.8401], ["O", 0.8679, 0.1314, 0.9026], ["Ti", 0.0891, 0.9506, 0.7455], ["O", 0.1813, 0.5423, 0.9098], ["O", 0.9704, 0.3671, 0.8614], ["Ti", 0.1296, 0.5272, 0.7712], ["O", 0.2815, 0.6325, 0.9602], ["B", 0.9732, 0.1191, 0.8919], ["Ti", 0.9482, 0.8358, 0.6805], ["O", 0.4873, 0.6751, 0.9165], ["O", 0.4341, 0.8848, 0.7536], ["Ti", 0.7443, 0.2226, 0.6897], ["Ti", 0.7205, 0.0051, 0.8105], ["O", 0.001, 0.8114, 0.8653], ["O", 0.0102, 0.997, 0.6564], ["Ti", 0.1184, 0.7844, 0.8351], ["O", 0.2665, 0.8056, 0.8083], ["O", 0.0066, 0.5899, 0.7728], ["Ti", 0.793, 0.3049, 0.8469], ["Ti", 0.3079, 0.3388, 0.8783], ["O", 0.126, 0.8056, 0.655], ["O", 0.7012, 0.8242, 0.9596], ["O", 0.4676, 0.5154, 0.656], ["O", 0.0083, 0.0519, 0.7556], ["O", 0.677, 0.8434, 0.6537], ["O", 0.4775, 0.109, 0.8059], ["Ti", 0.3904, 0.7079, 0.8221], ["O", 0.3522, 0.1965, 0.7037], ["O", 0.1105, 0.2011, 0.9006], ["O", 0.3058, 0.8286, 0.9131], ["O", 0.9898, 0.5296, 0.9603], ["Ti", 0.4973, 0.3349, 0.7241], ["O", 0.2977, 0.1105, 0.6549], ["B", 0.0507, 0.6782, 0.6682], ["O", 0.5708, 0.2918, 0.7556], ["Ti", 0.3963, 0.0502, 0.683], ["Ti", 0.3734, 0.9471, 0.7833], ["O", 0.247, 0.9859, 0.7661], ["O", 0.9762, 0.6309, 0.9119], ["O", 0.7715, 0.34, 0.8095], ["Ti", 0.4145, 0.1531, 0.84], ["O", 0.822, 0.6678, 0.6562], ["O", 0.5778, 0.2108, 0.8598], ["O", 0.6879, 0.3579, 0.9644], ["Ti", 0.734, 0.1377, 0.9245], ["O", 0.1035, 0.9672, 0.7053], ["O", 0.005, 0.5491, 0.6564], ["O", 0.3411, 0.3737, 0.9175], ["O", 0.6255, 0.8454, 0.8705], ["O", 0.1342, 0.2469, 0.7107], ["O", 0.5595, 0.849, 0.7054], ["O", 0.8002, 0.6409, 0.96], ["O", 0.7913, 0.1476, 0.9607], ["O", 0.1834, 0.0145, 0.9128], ["O", 0.8475, 0.3912, 0.7051], ["O", 0.7763, 0.4591, 0.8666], ["Ti", 0.1299, 0.001, 0.876], ["O", 0.3388, 0.6431, 0.6544], ["Ti", 0.7781, 0.8428, 0.8613], ["O", 0.3522, 0.7156, 0.861], ["O", 0.1834, 0.8298, 0.9587], ["Ti", 0.5767, 0.5213, 0.8313], ["Ti", 0.7988, 0.5041, 0.6828], ["O", 0.6734, 0.5182, 0.7989], ["Ti", 0.6804, 0.6878, 0.9366], ["O", 0.2363, 0.5609, 0.803], ["B", 0.9866, 0.7012, 0.7778], ["Ti", 0.2494, 0.4179, 0.7267], ["Ti", 0.9318, 0.1588, 0.747], ["Ti", 0.3872, 0.7842, 0.7202], ["O", 0.4981, 0.4082, 0.8701], ["O", 0.3054, 0.1383, 0.96], ["O", 0.2577, 0.965, 0.851], ["Ti", 0.6144, 0.3342, 0.7933], ["O", 0.2493, 0.4375, 0.8591], ["O", 0.717, 0.3463, 0.6571], ["O", 0.7504, 0.31, 0.9135], ["O", 0.2576, 0.1753, 0.8571], ["O", 0.2546, 0.6047, 0.7409], ["O", 0.2022, 0.3431, 0.9611], ["O", 0.7973, 0.9048, 0.8231], ["B", 0.3864, 0.5636, 0.6675], ["Ti", 0.178, 0.1567, 0.6791], ["O", 0.0696, 0.3495, 0.756], ["O", 0.3452, 0.5337, 0.6968], ["Ti", 0.1408, 0.5143, 0.8704], ["O", 0.491, 0.6147, 0.822], ["O", 0.5285, 0.8797, 0.8075], ["Ti", 0.1777, 0.1772, 0.9402], ["O", 0.4776, 0.0125, 0.6541], ["O", 0.8133, 0.1187, 0.7145], ["O", 0.0278, 0.0598, 0.9597], ["O", 0.3906, 0.4012, 0.7419], ["O", 0.4623, 0.1784, 0.9116], ["Ti", 0.8484, 0.6329, 0.8846], ["O", 0.6478, 0.4724, 0.7037], ["Ti", 0.3519, 0.0087, 0.9342], ["O", 0.9554, 0.0149, 0.8727], ["O", 0.9695, 0.7699, 0.7546], ["O", 0.4659, 0.3181, 0.8185], ["Ti", 0.5997, 0.3295, 0.8939]]}, "structure_after_r2scan": {"lattice_angstrom": [[9.567, 5.524, 0.0], [-9.567, 5.524, 0.0], [0.0, 0.0, 45.54]], "sites_fractional": [["Ga", 0.0037, 0.5047, 0.6164], ["Ga", 0.1659, 0.8309, 0.6146], ["Ga", 0.0027, 0.9999, 0.6151], ["Ga", 0.169, 0.3275, 0.6158], ["Ga", 0.3356, 0.6648, 0.6146], ["Ga", 0.3323, 0.1605, 0.6155], ["Ga", 0.4955, 0.5016, 0.6179], ["Ga", 0.6679, 0.8325, 0.6143], ["Ga", 0.499, 0.9986, 0.6145], ["Ga", 0.6731, 0.3332, 0.6173], ["Ga", 0.8307, 0.6659, 0.6156], ["Ga", 0.8284, 0.1597, 0.6187], ["N", 0.1698, 0.6664, 0.6012], ["N", 0.3315, 0.9957, 0.6007], ["N", 0.1682, 0.1624, 0.6005], ["N", 0.33, 0.495, 0.6009], ["N", 0.5019, 0.8338, 0.6013], ["N", 0.5025, 0.3338, 0.6049], ["N", 0.6636, 0.6629, 0.6018], ["N", 0.8369, 0.0019, 0.6019], ["N", 0.6683, 0.1664, 0.6022], ["N", 0.8351, 0.5008, 0.602], ["N", 0.9983, 0.8315, 0.6015], ["N", 0.9985, 0.3311, 0.6052], ["Ga", 0.1672, 0.6666, 0.5588], ["Ga", 0.3329, 0.9994, 0.5585], ["Ga", 0.1669, 0.166, 0.5585], ["Ga", 0.3331, 0.4991, 0.5589], ["Ga", 0.5001, 0.8335, 0.5588], ["Ga", 0.5008, 0.3341, 0.5604], ["Ga", 0.666, 0.6656, 0.5592], ["Ga", 0.8343, 0.0011, 0.5592], ["Ga", 0.6675, 0.1671, 0.5594], ["Ga", 0.8335, 0.5002, 0.5593], ["Ga", 0.9995, 0.8332, 0.5589], ["Ga", 0.9995, 0.3327, 0.5604], ["N", 0.0, 0.5, 0.545], ["N", 0.1667, 0.8333, 0.545], ["N", 0.0, 0.0, 0.545], ["N", 0.1667, 0.3333, 0.545], ["N", 0.3333, 0.6667, 0.545], ["N", 0.3333, 0.1667, 0.545], ["N", 0.5, 0.5, 0.545], ["N", 0.6667, 0.8333, 0.545], ["N", 0.5, 0.0, 0.545], ["N", 0.6667, 0.3333, 0.545], ["N", 0.8333, 0.6667, 0.545], ["N", 0.8333, 0.1667, 0.545], ["Ga", 0.0, 0.5, 0.502], ["Ga", 0.1667, 0.8333, 0.502], ["Ga", 0.0, 0.0, 0.502], ["Ga", 0.1667, 0.3333, 0.502], ["Ga", 0.3333, 0.6667, 0.502], ["Ga", 0.3333, 0.1667, 0.502], ["Ga", 0.5, 0.5, 0.502], ["Ga", 0.6667, 0.8333, 0.502], ["Ga", 0.5, 0.0, 0.502], ["Ga", 0.6667, 0.3333, 0.502], ["Ga", 0.8333, 0.6667, 0.502], ["Ga", 0.8333, 0.1667, 0.502], ["N", 0.1667, 0.6667, 0.488], ["N", 0.3333, 1.0, 0.488], ["N", 0.1667, 0.1667, 0.488], ["N", 0.3333, 0.5, 0.488], ["N", 0.5, 0.8333, 0.488], ["N", 0.5, 0.3333, 0.488], ["N", 0.6667, 0.6667, 0.488], ["N", 0.8333, 1.0, 0.488], ["N", 0.6667, 0.1667, 0.488], ["N", 0.8333, 0.5, 0.488], ["N", 0.0, 0.8333, 0.488], ["N", 1.0, 0.3333, 0.488], ["Ga", 0.1667, 0.6667, 0.445], ["Ga", 0.3333, 1.0, 0.445], ["Ga", 0.1667, 0.1667, 0.445], ["Ga", 0.3333, 0.5, 0.445], ["Ga", 0.5, 0.8333, 0.445], ["Ga", 0.5, 0.3333, 0.445], ["Ga", 0.6667, 0.6667, 0.445], ["Ga", 0.8333, 1.0, 0.445], ["Ga", 0.6667, 0.1667, 0.445], ["Ga", 0.8333, 0.5, 0.445], ["Ga", 0.0, 0.8333, 0.445], ["Ga", 1.0, 0.3333, 0.445], ["N", 0.0, 0.5, 0.431], ["N", 0.1667, 0.8333, 0.431], ["N", 0.0, 0.0, 0.431], ["N", 0.1667, 0.3333, 0.431], ["N", 0.3333, 0.6667, 0.431], ["N", 0.3333, 0.1667, 0.431], ["N", 0.5, 0.5, 0.431], ["N", 0.6667, 0.8333, 0.431], ["N", 0.5, 0.0, 0.431], ["N", 0.6667, 0.3333, 0.431], ["N", 0.8333, 0.6667, 0.431], ["N", 0.8333, 0.1667, 0.431], ["Ga", 0.0, 0.5, 0.388], ["Ga", 0.1667, 0.8333, 0.388], ["Ga", 0.0, 0.0, 0.388], ["Ga", 0.1667, 0.3333, 0.388], ["Ga", 0.3333, 0.6667, 0.388], ["Ga", 0.3333, 0.1667, 0.388], ["Ga", 0.5, 0.5, 0.388], ["Ga", 0.6667, 0.8333, 0.388], ["Ga", 0.5, 0.0, 0.388], ["Ga", 0.6667, 0.3333, 0.388], ["Ga", 0.8333, 0.6667, 0.388], ["Ga", 0.8333, 0.1667, 0.388], ["N", 0.1667, 0.6667, 0.3739], ["N", 0.3333, 1.0, 0.3739], ["N", 0.1667, 0.1667, 0.3739], ["N", 0.3333, 0.5, 0.3739], ["N", 0.5, 0.8333, 0.3739], ["N", 0.5, 0.3333, 0.3739], ["N", 0.6667, 0.6667, 0.3739], ["N", 0.8333, 1.0, 0.3739], ["N", 0.6667, 0.1667, 0.3739], ["N", 0.8333, 0.5, 0.3739], ["N", 0.0, 0.8333, 0.3739], ["N", 1.0, 0.3333, 0.3739], ["H", 0.3333, 1.0, 0.3515], ["H", 0.1667, 0.1667, 0.3515], ["H", 0.3333, 0.5, 0.3515], ["H", 0.5, 0.8333, 0.3515], ["H", 0.6667, 0.6667, 0.3515], ["H", 0.6667, 0.1667, 0.3515], ["H", 0.8333, 0.5, 0.3515], ["H", 0.0, 0.8333, 0.3515], ["H", 1.0, 0.3333, 0.3515], ["Ga", 0.0003, 0.5032, 0.0008], ["Ga", 0.1679, 0.8346, 0.999], ["Ga", 0.0012, 0.0062, 0.9989], ["Ga", 0.169, 0.3352, 0.001], ["Ga", 0.3292, 0.6664, 0.0002], ["Ga", 0.3318, 0.1643, 0.0004], ["Ga", 0.5003, 0.5044, 0.0009], ["Ga", 0.6709, 0.8343, 0.9991], ["Ga", 0.4991, 0.0033, 0.0004], ["Ga", 0.6671, 0.3346, 0.0031], ["Ga", 0.8313, 0.6658, 0.0004], ["Ga", 0.8293, 0.1656, 0.9996], ["N", 0.166, 0.6692, 0.0147], ["N", 0.3313, 0.9992, 0.0149], ["N", 0.1678, 0.1684, 0.0148], ["N", 0.3335, 0.5031, 0.0149], ["N", 0.5014, 0.8342, 0.0121], ["N", 0.4975, 0.3346, 0.0136], ["N", 0.6675, 0.6682, 0.0149], ["N", 0.8341, 0.0018, 0.0138], ["N", 0.6652, 0.1664, 0.0152], ["N", 0.8353, 0.5033, 0.0156], ["N", 0.0001, 0.8365, 0.012], ["N", 0.9991, 0.3337, 0.0128], ["Ga", 0.1667, 0.6674, 0.0571], ["Ga", 0.3328, 0.9997, 0.0572], ["Ga", 0.1668, 0.1667, 0.0571], ["Ga", 0.3334, 0.5005, 0.0573], ["Ga", 0.5005, 0.8334, 0.0562], ["Ga", 0.499, 0.3334, 0.057], ["Ga", 0.667, 0.6671, 0.0572], ["Ga", 0.8337, 0.0002, 0.0566], ["Ga", 0.6665, 0.1661, 0.0575], ["Ga", 0.8342, 0.5012, 0.0577], ["Ga", 0.0004, 0.8341, 0.056], ["Ga", 0.9997, 0.3332, 0.0565], ["N", 0.0, 0.5, 0.0711], ["N", 0.1667, 0.8333, 0.0711], ["N", 0.0, 0.0, 0.0711], ["N", 0.1667, 0.3333, 0.0711], ["N", 0.3333, 0.6667, 0.0711], ["N", 0.3333, 0.1667, 0.0711], ["N", 0.5, 0.5, 0.0711], ["N", 0.6667, 0.8333, 0.0711], ["N", 0.5, 0.0, 0.0711], ["N", 0.6667, 0.3333, 0.0711], ["N", 0.8333, 0.6667, 0.0711], ["N", 0.8333, 0.1667, 0.0711], ["Ga", 0.0, 0.5, 0.1141], ["Ga", 0.1667, 0.8333, 0.1141], ["Ga", 0.0, 0.0, 0.1141], ["Ga", 0.1667, 0.3333, 0.1141], ["Ga", 0.3333, 0.6667, 0.1141], ["Ga", 0.3333, 0.1667, 0.1141], ["Ga", 0.5, 0.5, 0.1141], ["Ga", 0.6667, 0.8333, 0.1141], ["Ga", 0.5, 0.0, 0.1141], ["Ga", 0.6667, 0.3333, 0.1141], ["Ga", 0.8333, 0.6667, 0.1141], ["Ga", 0.8333, 0.1667, 0.1141], ["N", 0.1667, 0.6667, 0.1281], ["N", 0.3333, 1.0, 0.1281], ["N", 0.1667, 0.1667, 0.1281], ["N", 0.3333, 0.5, 0.1281], ["N", 0.5, 0.8333, 0.1281], ["N", 0.5, 0.3333, 0.1281], ["N", 0.6667, 0.6667, 0.1281], ["N", 0.8333, 1.0, 0.1281], ["N", 0.6667, 0.1667, 0.1281], ["N", 0.8333, 0.5, 0.1281], ["N", 0.0, 0.8333, 0.1281], ["N", 1.0, 0.3333, 0.1281], ["Ga", 0.1667, 0.6667, 0.1711], ["Ga", 0.3333, 1.0, 0.1711], ["Ga", 0.1667, 0.1667, 0.1711], ["Ga", 0.3333, 0.5, 0.1711], ["Ga", 0.5, 0.8333, 0.1711], ["Ga", 0.5, 0.3333, 0.1711], ["Ga", 0.6667, 0.6667, 0.1711], ["Ga", 0.8333, 1.0, 0.1711], ["Ga", 0.6667, 0.1667, 0.1711], ["Ga", 0.8333, 0.5, 0.1711], ["Ga", 0.0, 0.8333, 0.1711], ["Ga", 1.0, 0.3333, 0.1711], ["N", 0.0, 0.5, 0.1851], ["N", 0.1667, 0.8333, 0.1851], ["N", 0.0, 0.0, 0.1851], ["N", 0.1667, 0.3333, 0.1851], ["N", 0.3333, 0.6667, 0.1851], ["N", 0.3333, 0.1667, 0.1851], ["N", 0.5, 0.5, 0.1851], ["N", 0.6667, 0.8333, 0.1851], ["N", 0.5, 0.0, 0.1851], ["N", 0.6667, 0.3333, 0.1851], ["N", 0.8333, 0.6667, 0.1851], ["N", 0.8333, 0.1667, 0.1851], ["Ga", 0.0, 0.5, 0.2281], ["Ga", 0.1667, 0.8333, 0.2281], ["Ga", 0.0, 0.0, 0.2281], ["Ga", 0.1667, 0.3333, 0.2281], ["Ga", 0.3333, 0.6667, 0.2281], ["Ga", 0.3333, 0.1667, 0.2281], ["Ga", 0.5, 0.5, 0.2281], ["Ga", 0.6667, 0.8333, 0.2281], ["Ga", 0.5, 0.0, 0.2281], ["Ga", 0.6667, 0.3333, 0.2281], ["Ga", 0.8333, 0.6667, 0.2281], ["Ga", 0.8333, 0.1667, 0.2281], ["N", 0.1667, 0.6667, 0.2422], ["N", 0.3333, 1.0, 0.2422], ["N", 0.1667, 0.1667, 0.2422], ["N", 0.3333, 0.5, 0.2422], ["N", 0.5, 0.8333, 0.2422], ["N", 0.5, 0.3333, 0.2422], ["N", 0.6667, 0.6667, 0.2422], ["N", 0.8333, 1.0, 0.2422], ["N", 0.6667, 0.1667, 0.2422], ["N", 0.8333, 0.5, 0.2422], ["N", 0.0, 0.8333, 0.2422], ["N", 1.0, 0.3333, 0.2422], ["H", 0.3333, 1.0, 0.2646], ["H", 0.1667, 0.1667, 0.2646], ["H", 0.3333, 0.5, 0.2646], ["H", 0.5, 0.8333, 0.2646], ["H", 0.6667, 0.6667, 0.2646], ["H", 0.6667, 0.1667, 0.2646], ["H", 0.8333, 0.5, 0.2646], ["H", 0.0, 0.8333, 0.2646], ["H", 1.0, 0.3333, 0.2646], ["Ti", 0.479, 0.8066, 0.8947], ["Ti", 0.7426, 0.9435, 0.6857], ["O", 0.3293, 0.8742, 0.7018], ["O", 0.5801, 0.1589, 0.703], ["O", 0.8182, 0.1013, 0.7772], ["O", 0.579, 0.9819, 0.9106], ["O", 0.0942, 0.6212, 0.8508], ["O", 0.0077, 0.7534, 0.8049], ["O", 0.4763, 0.0187, 0.9609], ["O", 0.9958, 0.6817, 0.6944], ["O", 0.8014, 0.7651, 0.9039], ["Ti", 0.3481, 0.5184, 0.939], ["O", 0.7006, 0.5083, 0.9133], ["Ti", 0.1575, 0.675, 0.9338], ["O", 0.8408, 0.8624, 0.702], ["O", 0.5028, 0.5441, 0.9609], ["Ti", 0.8218, 0.4805, 0.9414], ["O", 0.1911, 0.2839, 0.6539], ["O", 0.795, 0.125, 0.6594], ["O", 0.7385, 0.6592, 0.8536], ["O", 0.7564, 0.1187, 0.8403], ["O", 0.8682, 0.1163, 0.9018], ["Ti", 0.1021, 0.951, 0.7446], ["O", 0.1914, 0.5413, 0.9101], ["O", 0.9744, 0.3593, 0.863], ["Ti", 0.1369, 0.5252, 0.772], ["O", 0.2874, 0.6311, 0.9602], ["B", 0.9811, 0.1143, 0.892], ["Ti", 0.9603, 0.8381, 0.6803], ["O", 0.495, 0.6734, 0.9163], ["O", 0.4449, 0.8761, 0.753], ["Ti", 0.7558, 0.2233, 0.6896], ["Ti", 0.728, 0.0006, 0.8108], ["O", 0.0125, 0.8036, 0.8651], ["O", 0.0195, 0.0004, 0.6565], ["Ti", 0.1292, 0.778, 0.8341], ["O", 0.2755, 0.7996, 0.807], ["O", 0.0137, 0.5885, 0.7722], ["Ti", 0.7983, 0.2998, 0.8471], ["Ti", 0.3158, 0.3355, 0.8783], ["O", 0.1355, 0.8084, 0.6549], ["O", 0.7066, 0.8236, 0.9596], ["O", 0.4705, 0.5234, 0.6571], ["O", 0.027, 0.0586, 0.7545], ["O", 0.6904, 0.845, 0.6537], ["O", 0.4866, 0.1047, 0.8052], ["Ti", 0.3977, 0.7032, 0.8221], ["O", 0.3685, 0.2005, 0.704], ["O", 0.115, 0.2044, 0.9014], ["O", 0.3097, 0.8261, 0.9131], ["O", 0.9952, 0.5283, 0.9604], ["Ti", 0.5105, 0.3428, 0.7241], ["O", 0.3099, 0.1159, 0.6553], ["B", 0.0613, 0.6808, 0.6681], ["O", 0.5807, 0.2956, 0.7555], ["Ti", 0.4076, 0.0503, 0.6837], ["Ti", 0.3849, 0.9414, 0.7818], ["O", 0.2601, 0.9826, 0.7644], ["O", 0.9848, 0.6262, 0.9115], ["O", 0.7813, 0.3376, 0.8097], ["Ti", 0.4233, 0.1478, 0.839], ["O", 0.8337, 0.671, 0.6564], ["O", 0.5854, 0.2078, 0.8596], ["O", 0.6937, 0.3538, 0.9638], ["Ti", 0.7409, 0.1344, 0.9237], ["O", 0.1197, 0.9708, 0.7045], ["O", 0.013, 0.5511, 0.6563], ["O", 0.3487, 0.3729, 0.9174], ["O", 0.6326, 0.8444, 0.871], ["O", 0.1598, 0.2639, 0.7096], ["O", 0.5769, 0.8609, 0.7047], ["O", 0.804, 0.6375, 0.9599], ["O", 0.795, 0.1457, 0.9603], ["O", 0.1898, 0.0117, 0.9123], ["O", 0.86, 0.3931, 0.7051], ["O", 0.7843, 0.4579, 0.8658], ["Ti", 0.1404, 0.9929, 0.8753], ["O", 0.3462, 0.6549, 0.6541], ["Ti", 0.7861, 0.8435, 0.8621], ["O", 0.3615, 0.7153, 0.8609], ["O", 0.1877, 0.828, 0.9585], ["Ti", 0.5876, 0.5199, 0.8317], ["Ti", 0.813, 0.5049, 0.6829], ["O", 0.6858, 0.519, 0.7994], ["Ti", 0.6864, 0.6876, 0.9366], ["O", 0.2413, 0.5536, 0.8041], ["B", 0.996, 0.7013, 0.7771], ["Ti", 0.2643, 0.4301, 0.7266], ["Ti", 0.9426, 0.1598, 0.7477], ["Ti", 0.4005, 0.7776, 0.7183], ["O", 0.5068, 0.4077, 0.8703], ["O", 0.3093, 0.1368, 0.9599], ["O", 0.2673, 0.9598, 0.8498], ["Ti", 0.6252, 0.3351, 0.7933], ["O", 0.256, 0.4337, 0.8591], ["O", 0.7274, 0.3473, 0.6571], ["O", 0.7572, 0.3057, 0.9126], ["O", 0.2679, 0.1708, 0.8575], ["O", 0.2638, 0.6057, 0.743], ["O", 0.2086, 0.3424, 0.9611], ["O", 0.8075, 0.9038, 0.8238], ["B", 0.3976, 0.5816, 0.6682], ["Ti", 0.1919, 0.161, 0.6785], ["O", 0.0825, 0.3497, 0.7559], ["O", 0.3663, 0.5722, 0.6987], ["Ti", 0.1446, 0.5064, 0.8706], ["O", 0.4993, 0.6105, 0.8224], ["O", 0.5373, 0.8749, 0.8074], ["Ti", 0.1818, 0.1761, 0.9402], ["O", 0.4855, 0.015, 0.654], ["O", 0.8316, 0.1235, 0.7143], ["O", 0.0315, 0.0588, 0.9595], ["O", 0.4077, 0.4156, 0.7407], ["O", 0.4676, 0.1757, 0.9115], ["Ti", 0.8554, 0.6297, 0.8842], ["O", 0.6608, 0.4756, 0.7033], ["Ti", 0.356, 0.0044, 0.9342], ["O", 0.9699, 0.0123, 0.8728], ["O", 0.9793, 0.7715, 0.754], ["O", 0.4773, 0.3171, 0.8185], ["Ti", 0.6051, 0.3256, 0.8938]]}, "definitions": "The barrier for holes is the channel's valence edge less the insulator's, and that for electrons is the insulator's conduction edge less the channel's. By our own rule, the glass's valence edge passes over one filled level for every 20 anions, which in oxides usually puts it 0.2 to 0.7 eV under the highest, and with nitrogen can put it further. Its conduction edge passes over up to as many empty levels that are spread over fewer than ten atoms.", "run_times": ["r²SCAN and HSE06 on the channel's crystal (4 atoms): 11 s on 16 vCPUs (Intel Xeon).", "melt, quench and vibrations of the glass with PET-MAD, 6 runs (106 atoms): 2,119 to 2,227 s each on 4 vCPUs (AMD EPYC).", "r²SCAN relaxation of the glass in the DFT code, 6 runs (106 atoms): 169 to 763 s each on 16 vCPUs (AMD EPYC, Intel Xeon).", "levels of the glass in the DFT code, once with HSE06 and twice with dielectric-dependent PBE0, 6 runs (106 atoms): 281 to 658 s each on 16 vCPUs (AMD EPYC, Intel Xeon).", "melt and quench of the insulator on the channel with PET-MAD, 10 runs (289 atoms): 703 to 2,804 s each on 16 vCPUs (AMD EPYC, Intel Xeon).", "r²SCAN relaxation of the stack in the DFT code, 10 runs (379 atoms): 392 to 1,318 s each on 16 vCPUs (AMD EPYC, Intel Xeon)."]}